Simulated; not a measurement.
{"material": "amorphous SiO₂/largely crystalline HfO₂ with an oxide layer of 75% Sr and 25% Li", "family": "dipole layers between amorphous silica and largely crystalline hafnia", "design": {"dopant": "Sr", "codopant": "Li", "share": 25}, "added_cations_1e14_per_cm2": {"Li": 1.81, "Sr": 5.44}, "method": "Learned potentials made this structure. NEP89 quenched the two films, and PET-MAD relaxed them, and then, with every mass set to 25 u, melted the middle of the stack at 5000 K, held it at 3200 K for 4.5 ps, cooled it to 1400 K in 9 ps and then to 100 K, and relaxed it. r²SCAN at 500 eV (PAW, Γ point, dipole correction) then relaxed it for up to 12 steps, towards 0.12 eV/Å. Atoms tagged 0 stayed where the potentials put them, and those tagged 2 moved as one body. The undoped stacks' and crystalline oxides' values were calculated beforehand in the DFT code, with the same PAW files. A threshold shift is the vacuum step of a blank, which is the same stack with a layer of HfO₂, less this stack's.", "check_against_measurements": "This method missed its check: for six elements, differences between mean shifts were 0.32 V off, where 0.25 was allowed and predicting no change gives 0.44. That supports a large change's direction, and not its size. The other quantities are unchecked. No measured shift was compared for Li. Measured with Sr alone, in other stacks: the most negative of five caps of unknown dose (Kirsch et al., Applied Physics Letters, 2008), whose shifts were 0.25 to 0.6 V in size (Sivasubramani et al., VLSI Symposium 2007).", "limits": "There is no silicon channel, gate metal or fixed charge, and the layer was put at the interface by hand. The potentials have no explicit long-range electrostatics. PET-MAD's energies favour large dipoles more than r²SCAN's do, so it probably exaggerates differences between layers. The slab's free faces can set its gap. The melt's height is fixed by an assumed volume for each oxide, which the added thickness mostly repeats.", "note": "This is one small glass. Its step scatters from glass to glass by 0.6 to 1.2 V, depending on the layer, so only the mean of many is a prediction. A state's shares are as the DFT code divides it among the atoms, and another division would give other shares.", "zero_of_the_shifts": "The blank only adds HfO₂ to HfO₂, which should shift nothing, yet its vacuum step lies 0.26 ± 0.05 V from that of the stack with no layer, for an unknown cause. So the zero of these shifts is unsure by about that much, and those from the blank were mostly more negative than the measured ones.", "threshold_shift_of_all_cells_V": {"mean": -1.219, "standard_error": 0.075, "cells": 128, "mean_from_the_stack_with_no_layer": -0.954}, "r2SCAN": {"vacuum_step_hafnia_less_silica_eV": -0.39, "slab_gap_eV": 4.351, "highest_filled_state_shares": {"O": 0.95, "Si": 0.02, "Hf": 0.02, "Sr": 0.02, "Li": 0.0}, "lowest_empty_state_shares": {"O": 0.53, "Si": 0.05, "Hf": 0.36, "Sr": 0.05, "Li": 0.01}, "threshold_shift_V": -1.45, "largest_force_left_eV_per_angstrom": 0.06, "dopants": {"Li": {"effective_coordination_number": 2.35, "oxygen_bond_angstrom": 1.875, "share_of_its_oxygens_on_Si": 1.0, "share_of_its_oxygens_on_Hf": 0.0}, "Sr": {"effective_coordination_number": 5.12, "oxygen_bond_angstrom": 2.531, "share_of_its_oxygens_on_Si": 0.39, "share_of_its_oxygens_on_Hf": 0.71}}, "Si_O_Si_bridges": 43, "oxygens_on_one_Si": 10, "O_O_bonds": 0}, "structure_from_the_learned_potentials": {"cell_angstrom": [10.5, 10.5, 29.0], "elements": "O Si O Si O O Si Si O Si O Si O O O O Si O O O O Si Si O O O Si O O O O O Si O O O O Si O O O O Si O O Si Si Si O O O Si O O Si O O O O O O Si Si O O O O O Si Si Si Si O Hf O O Hf O O O Hf Hf O O O Hf O Hf O Hf O O Hf O O O O Hf O O O O O Hf Hf O O Hf Hf O O Hf Hf O Hf O O Hf O O O O O O O O Hf O Hf O Hf O O O O O O Hf O O O Hf Hf Hf O O O Sr Sr O O Sr Li Sr O Sr O Sr Li", "tags": "001110000111110001010111100110010101011101101011111100110110000000000011112222222112121111212222121111112121222222222121111222211122121211112111111111111111111", "positions_angstrom": [[10.264, 2.8, 5.531], [2.263, 7.018, 7.075], [1.944, 8.916, 15.236], [7.292, 0.326, 12.113], [3.791, 6.958, 14.827], [3.798, 2.827, 8.32], [10.419, 5.594, 7.571], [8.931, 3.667, 6.04], [3.517, 6.931, 6.072], [3.464, 8.527, 14.976], [5.269, 1.682, 10.045], [3.996, 2.674, 9.908], [8.299, 4.358, 11.532], [4.448, 10.014, 11.0], [2.628, 7.058, 8.656], [5.298, 7.05, 7.896], [6.586, 6.3, 8.488], [8.682, 10.362, 12.805], [7.691, 7.498, 8.553], [8.821, 6.726, 10.794], [1.378, 5.684, 6.892], [9.555, 1.055, 13.608], [4.462, 10.422, 12.605], [9.242, 2.446, 10.031], [0.861, 10.364, 11.291], [4.754, 1.205, 6.379], [3.985, 2.627, 6.716], [6.996, 10.196, 10.65], [2.575, 2.399, 10.55], [5.816, 10.239, 8.349], [1.142, 0.468, 6.161], [3.758, 9.303, 13.495], [9.658, 3.0, 8.601], [5.314, 2.967, 14.451], [2.437, 2.69, 6.167], [2.01, 5.236, 10.632], [10.167, 6.987, 8.347], [7.537, 5.795, 11.304], [4.501, 4.131, 10.467], [6.031, 0.004, 13.092], [7.506, 3.908, 5.253], [1.371, 7.984, 10.658], [5.593, 0.105, 9.936], [3.308, 9.922, 7.471], [9.768, 2.355, 12.607], [5.055, 7.336, 6.309], [0.634, 9.432, 10.062], [9.047, 7.556, 9.422], [6.574, 5.7, 9.972], [7.36, 1.932, 11.889], [9.571, 9.002, 9.86], [3.531, 5.002, 11.391], [1.452, 8.335, 6.567], [1.031, 9.946, 8.567], [2.414, 6.834, 10.234], [2.807, 2.878, 14.933], [5.306, 8.948, 6.085], [3.75, 6.644, 11.217], [6.752, 6.216, 12.579], [5.923, 6.235, 5.443], [10.247, 4.506, 8.753], [1.723, 9.815, 7.146], [6.281, 4.722, 6.014], [6.855, 5.044, 7.504], [4.933, 3.802, 6.086], [8.547, 2.899, 7.422], [9.44, 5.187, 6.349], [0.447, 2.175, 8.016], [0.943, 2.064, 6.446], [4.836, 10.209, 7.043], [3.862, 2.843, 13.733], [8.65, 2.825, 11.516], [10.473, 3.226, 16.511], [0.159, 9.44, 18.36], [0.638, 6.503, 23.683], [0.632, 8.945, 23.745], [9.387, 2.557, 23.322], [2.383, 6.552, 21.725], [4.133, 6.502, 23.682], [2.384, 1.305, 21.741], [2.383, 7.798, 23.314], [6.778, 4.436, 18.418], [0.116, 6.559, 14.789], [9.384, 9.277, 21.932], [7.272, 3.708, 16.526], [5.886, 2.557, 23.322], [4.256, 0.228, 19.965], [6.114, 0.89, 19.312], [0.53, 7.69, 19.259], [2.393, 6.375, 19.528], [5.881, 6.556, 21.724], [1.872, 5.288, 17.861], [0.636, 5.14, 22.206], [2.384, 4.023, 21.925], [7.635, 8.945, 23.747], [0.635, 3.702, 23.741], [8.619, 1.394, 14.892], [9.384, 7.801, 23.315], [0.324, 10.451, 20.093], [6.186, 6.35, 18.206], [7.538, 7.159, 15.445], [3.751, 7.883, 19.16], [3.536, 4.284, 12.871], [9.252, 6.673, 19.703], [4.134, 10.392, 22.223], [9.426, 8.607, 16.967], [9.387, 6.553, 21.728], [9.276, 6.838, 16.132], [7.636, 10.393, 22.225], [5.886, 4.028, 21.928], [7.636, 1.26, 23.7], [2.385, 2.555, 23.323], [0.634, 10.392, 22.223], [9.388, 4.023, 21.923], [7.638, 5.139, 22.204], [0.638, 1.258, 23.699], [4.132, 8.943, 23.743], [0.218, 4.184, 18.266], [4.136, 1.257, 23.698], [6.842, 1.207, 17.258], [3.857, 5.184, 20.101], [5.871, 2.852, 19.249], [0.523, 5.296, 20.102], [5.886, 9.281, 21.935], [7.638, 3.702, 23.737], [5.885, 1.309, 21.741], [5.884, 7.799, 23.314], [0.821, 2.631, 19.335], [9.63, 1.559, 19.717], [7.733, 5.266, 20.101], [4.134, 5.139, 22.206], [2.383, 9.278, 21.932], [5.912, 9.347, 18.516], [9.385, 1.304, 21.742], [9.277, 5.69, 17.858], [7.633, 6.505, 23.678], [4.115, 1.225, 17.468], [3.863, 9.699, 18.108], [7.879, 8.045, 19.795], [9.673, 0.734, 17.802], [4.134, 3.7, 23.739], [8.679, 2.237, 16.695], [5.341, 2.526, 16.468], [5.952, 7.578, 19.625], [1.922, 9.93, 17.789], [8.737, 3.132, 18.676], [3.772, 1.421, 12.87], [0.621, 8.657, 13.262], [1.674, 1.006, 15.923], [7.833, 0.426, 20.083], [0.455, 0.473, 14.016], [6.986, 9.366, 16.231], [1.698, 1.359, 11.772], [2.114, 5.293, 15.375], [4.424, 9.199, 16.159], [5.887, 5.667, 14.65], [4.88, 4.178, 17.248], [3.266, 2.693, 19.675], [1.444, 3.638, 9.793]]}, "structure_after_r2SCAN": {"cell_angstrom": [10.5, 10.5, 29.0], "elements": "O Si O Si O O Si Si O Si O Si O O O O Si O O O O Si Si O O O Si O O O O O Si O O O O Si O O O O Si O O Si Si Si O O O Si O O Si O O O O O O Si Si O O O O O Si Si Si Si O Hf O O Hf O O O Hf Hf O O O Hf O Hf O Hf O O Hf O O O O Hf O O O O O Hf Hf O O Hf Hf O O Hf Hf O Hf O O Hf O O O O O O O O Hf O Hf O Hf O O O O O O Hf O O O Hf Hf Hf O O O Sr Sr O O Sr Li Sr O Sr O Sr Li", "tags": "001110000111110001010111100110010101011101101011111100110110000000000011112222222112121111212222121111112121222222222121111222211122121211112111111111111111111", "positions_angstrom": [[10.264, 2.8, 5.531], [2.263, 7.018, 7.075], [2.134, 9.398, 15.362], [7.476, 0.448, 12.116], [3.965, 7.417, 14.907], [3.798, 2.827, 8.32], [10.419, 5.594, 7.571], [8.931, 3.667, 6.04], [3.517, 6.931, 6.072], [3.638, 8.982, 15.046], [5.405, 1.805, 9.968], [4.063, 2.724, 9.902], [8.283, 4.487, 11.52], [4.622, 10.176, 11.022], [2.628, 7.058, 8.656], [5.298, 7.05, 7.896], [6.586, 6.3, 8.488], [8.901, 10.601, 12.813], [7.691, 7.498, 8.553], [8.817, 6.802, 10.787], [1.378, 5.684, 6.892], [9.812, 1.331, 13.507], [4.679, 10.63, 12.605], [9.176, 2.488, 10.015], [0.879, 10.457, 11.223], [4.754, 1.205, 6.379], [3.985, 2.627, 6.716], [7.162, 10.369, 10.626], [2.677, 2.418, 10.606], [5.816, 10.239, 8.349], [1.142, 0.468, 6.161], [3.799, 9.629, 13.473], [9.658, 3.0, 8.601], [5.774, 3.387, 14.245], [2.437, 2.69, 6.167], [2.048, 5.291, 10.66], [10.167, 6.987, 8.347], [7.52, 5.912, 11.303], [4.53, 4.209, 10.42], [6.246, 0.036, 13.107], [7.506, 3.908, 5.253], [1.378, 8.044, 10.651], [5.734, 0.225, 9.917], [3.308, 9.922, 7.471], [9.892, 2.616, 12.485], [5.055, 7.336, 6.309], [0.62, 9.47, 10.052], [9.05, 7.589, 9.406], [6.559, 5.741, 9.979], [7.424, 2.059, 11.957], [9.566, 9.044, 9.822], [3.607, 5.11, 11.36], [1.452, 8.335, 6.567], [1.031, 9.946, 8.567], [2.411, 6.887, 10.233], [3.461, 3.088, 15.064], [5.306, 8.948, 6.085], [3.778, 6.749, 11.168], [6.722, 6.375, 12.55], [5.923, 6.235, 5.443], [10.247, 4.506, 8.753], [1.723, 9.815, 7.146], [6.281, 4.722, 6.014], [6.855, 5.044, 7.504], [4.933, 3.802, 6.086], [8.547, 2.899, 7.422], [9.44, 5.187, 6.349], [0.447, 2.175, 8.016], [0.943, 2.064, 6.446], [4.836, 10.209, 7.043], [4.298, 3.114, 13.669], [8.661, 2.976, 11.493], [10.714, 3.795, 16.36], [0.356, 10.084, 18.24], [0.786, 7.202, 23.527], [0.781, 9.644, 23.589], [9.535, 3.256, 23.166], [2.532, 7.251, 21.568], [4.281, 7.201, 23.526], [2.533, 2.004, 21.584], [2.532, 8.497, 23.158], [6.982, 5.082, 18.208], [0.466, 6.982, 14.702], [9.532, 9.976, 21.775], [7.491, 4.331, 16.334], [6.035, 3.256, 23.166], [4.413, 0.854, 19.864], [6.232, 1.547, 19.126], [0.741, 8.33, 19.113], [2.574, 7.007, 19.377], [6.029, 7.255, 21.568], [2.065, 5.864, 17.736], [0.785, 5.839, 22.05], [2.533, 4.722, 21.769], [7.784, 9.644, 23.59], [0.783, 4.401, 23.585], [9.018, 1.717, 14.862], [9.532, 8.5, 23.159], [0.454, 11.108, 19.959], [6.365, 6.998, 17.944], [7.888, 7.772, 15.238], [3.96, 8.481, 19.034], [3.656, 4.452, 12.859], [9.46, 7.313, 19.541], [4.283, 11.091, 22.066], [9.757, 9.24, 16.738], [9.536, 7.252, 21.572], [9.598, 7.441, 15.975], [7.784, 11.092, 22.069], [6.034, 4.727, 21.771], [7.784, 1.959, 23.543], [2.533, 3.254, 23.167], [0.783, 11.091, 22.067], [9.537, 4.722, 21.767], [7.786, 5.838, 22.048], [0.786, 1.957, 23.543], [4.281, 9.642, 23.587], [0.39, 4.794, 18.114], [4.284, 1.956, 23.542], [7.057, 1.828, 17.075], [4.028, 5.817, 19.945], [6.035, 3.534, 19.005], [0.677, 5.939, 19.942], [6.034, 9.98, 21.779], [7.786, 4.401, 23.581], [6.034, 2.008, 21.584], [6.032, 8.498, 23.158], [0.966, 3.264, 19.202], [9.753, 2.199, 19.566], [7.836, 5.995, 19.916], [4.283, 5.838, 22.05], [2.532, 9.977, 21.776], [6.099, 9.978, 18.416], [9.534, 2.003, 21.586], [9.463, 6.325, 17.697], [7.781, 7.204, 23.521], [4.429, 1.792, 17.477], [4.044, 10.29, 18.032], [8.119, 8.711, 19.511], [9.821, 1.348, 17.675], [4.282, 4.399, 23.583], [8.864, 2.828, 16.528], [5.476, 3.101, 16.301], [6.195, 8.166, 19.441], [2.114, 10.663, 17.753], [8.912, 3.793, 18.489], [4.17, 1.689, 12.852], [1.044, 8.951, 13.256], [1.786, 1.513, 15.797], [7.96, 1.119, 19.922], [0.808, 0.883, 13.75], [7.26, 9.95, 16.144], [1.702, 1.422, 11.837], [2.442, 5.633, 15.337], [4.652, 9.755, 16.088], [6.15, 6.22, 14.785], [5.053, 4.839, 16.913], [3.396, 3.322, 19.567], [1.461, 3.64, 9.932]]}, "run_times": ["melt and quench of 2 cells with the learned potential PET-MAD, 64 runs (159 atoms): 2,457 to 6,247 s each on 4 vCPUs (AMD EPYC, Intel Xeon).", "r²SCAN relaxation, 128 runs (159 atoms): 148 to 805 s each on 16 vCPUs (AMD EPYC, Intel Xeon).", "HSE06 single point, 4 runs (159 atoms): 485 to 818 s each on 16 vCPUs (AMD EPYC, Intel Xeon)."]}